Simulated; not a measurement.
{"formula": "RbI", "space_group": "Fm-3m", "property": "relaxed structure and ground state", "method": {"name": "PBE", "program": "dft", "in_general": "The crystal is relaxed with density functional theory in a plane-wave PAW code, using PBE, a GGA functional, with spin. DFT starts from a learned potential's guess (PET-MAD or PET-OMat) where that lies near the starting structure, and from the starting structure too where the guess goes far. A few collinear magnetic orders are tried wherever a moment survives, and the relaxation keeps the starting symmetry unless such an order lowers it. All this is at 0 K, for perfectly ordered crystals, without zero-point energy, spin–orbit coupling, a Hubbard U or long-range dispersion forces.", "caveats": ["Spin–orbit coupling, which is left out, may narrow this gap. In our tests on 207 iodides, pooled over methods from PBE and r²SCAN to hybrids and G₀W₀, it took 0.2 eV off the gap in the median, and up to 0.5."]}, "structure": {"cell": {"a": 7.488}, "sites": [["Rb", "4a", 0, 0, 0], ["I", "4b", 0.5, 0.5, 0.5]], "relaxed_in": "PBE", "starting_structure": "a measured one from the Crystallography Open Database", "before_relaxation": {"space_group": "Fm-3m", "cell": {"a": 7.329}, "sites": [["Rb", "4a", 0, 0, 0], ["I", "4b", 0.5, 0.5, 0.5]]}}, "values": {"volume_Å3_per_atom": 52.48, "density_g_per_cm3": 3.36, "formation_energy_eV_per_atom": -1.518, "band_gap_eV": 3.78, "least_direct_gap_eV": 3.78, "magnetic_order": "none"}, "measured": ["Measured at an unlisted temperature: a = 7.342 Å (Wyckoff, Crystal Structures, volume 1, 1963; COD 9008710). The relaxed volume is 6.1% larger.", "The calculation began from the structure of COD 9009738 (the Crystallography Open Database).", "That cell is probably in kX units, and so 0.2% too short, which makes its volume 0.6% too small."], "notes_on_the_results": {"notes": ["Relaxed RbI: space group Fm-3m, 2 atoms in the primitive cell, 52.48 Å³ per atom, 3.36 g/cm³", "Neighbours: Rb has 6 I at 3.74 Å [RbI₆ octahedron]. I has 6 Rb at 3.74 Å.", "Formation energy: −1.518 eV per atom, from bcc Rb (space group Im-3m) and solid I₂ (space group Cmce).", "Magnetism: no moments survive from a start with parallel spins.", "Band gap (PBE): 3.78 eV, direct, at Γ. Spin–orbit coupling, which is left out, may narrow this gap. In our tests on 207 iodides, pooled over methods from PBE and r²SCAN to hybrids and G₀W₀, it took 0.2 eV off the gap in the median, and up to 0.5."]}, "run_times": {"this_calculation": ["PBE single point (2 atoms, 5×5×5 k-mesh, spin-polarised): 5 s on 4 vCPUs (Intel Xeon).", "PBE relaxation, 2 runs (2 atoms): 3 s (5×5×5 k-mesh, 5 steps) and 12 s (7×7×7 k-mesh, 2 steps) on 4 vCPUs (Intel Xeon).", "PBE single point with band energies, 2 runs (2 atoms, 5×5×5 k-mesh): 1 s (bands at 29 k-points) and 2 s (bands at 2 k-points) on 4 vCPUs.", "Together these used 92 vCPU-seconds."]}}